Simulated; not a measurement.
{"material": "amorphous Si oxynitride with 83% N", "nominal_atomic_percent": {"N": 48.61, "O": 9.96, "Si": 41.43}, "how_its_cells_were_made": "The learned potential PET-MAD-S 1.6 cooled 6 melts of about 99 atoms (starting temperature 3600 to 4100 K) at 79 to 91 K/ps, with its pressure corrected to DFT's, to 45% of their starting temperature, and then to 300 K in a few ps. VASP, in r²SCAN+rVV10 without spin, then relaxed each glass's atoms and volume at 0 K. Springs kept the hot anions from pairing. So fast a quench leaves more disorder than a real glass has, and the composition may really crystallise or unmix.", "cells": 6, "density": {"method": "The volume that VASP's r²SCAN+rVV10 gave after the learned potential's quench.", "known_error": "It was 4% from the measured density (root mean square) in 45 oxide glasses and dense films.", "g_per_cm3": 2.96}, "thermal_conductivity": {"method": "Calculated by the harmonic theory of Allen and Feldman, in r²SCAN+rVV10 without spin, by our plane-wave PAW DFT code. That relaxed each cell's atoms again at its volume, to 0.003 eV/Å, and found its force constants by perturbation theory, at 500 eV and Γ. They were interpolated to 4×4×4 wavevectors, with the long-ranged forces of the Born charges. A mode's diffusivity sums its couplings to the others by the heat flux, and we gave that sum's delta function a Gaussian's standard deviation of 1.8 to 1.9 meV, which is four spacings of the lower half of the modes. The modes have Bose–Einstein statistics, and the structure is frozen at every temperature. Anharmonicity, the long free paths of sound waves, any electrons' heat and a film's interfaces are left out.", "known_error": "It usually reads low, and it failed its check on films. For about 55 bulk oxide glasses at room temperature, it gave a median 0.8 of the measured value, and 0.65 to 1.1 for eight in ten. About a quarter of those were measured as diffusivities, which we multiplied by our own heat capacities. For 19 oxide and nitride films the median was 0.8 too, but that range was 0.5 to 1.6, and it predicted the changes between one laboratory's films no better than assuming none. In–Zn and In–Ga–Zn oxides read 0.45 to 0.75, and no oxide of Hf or Zr could be checked. Other temperatures are nearly unchecked, and the cold values can be much lower still, as Si₃N₄'s was at 100 K.", "numerical_tests": "In tests on three to fourteen oxide cells each, other k-points, a higher cutoff or HSE06 moved the value at 300 K by under 2%. Twice the atoms moved Al₂O₃'s by 2%, and SiO₂'s by −1 ± 8%. VASP's force constants, with our own sum, agreed within 3% in two cells.", "cautions": ["Some of these results are doubtful; see the notes after them."], "at_300_k_w_per_m_k": 1.34, "its_standard_error_over_the_cells": 0.02, "by_cell_at_300_k_w_per_m_k": {"1": 1.44, "2": 1.37, "3": 1.3, "4": 1.31, "5": 1.31, "6": 1.33}, "thermal_diffusivity_at_300_k_mm2_per_s": 0.661, "by_temperature_w_per_m_k": {"100 K": 0.48, "150 K": 0.784, "200 K": 1.02, "250 K": 1.2, "300 K": 1.34, "400 K": 1.53, "500 K": 1.64, "600 K": 1.72}, "notes_on_the_results": {"cautions": ["In every cell, halving or doubling the Gaussian changes the value at 100 K by 12 to 20%."]}}, "minimum_thermal_conductivity": {"method": "Cahill and Pohl's formula, for comparison, with the speeds of sound from Voigt's averages of VASP's r²SCAN+rVV10 elastic constants. For those a learned potential proposed how the ions follow a strain.", "known_error": "For about 75 oxides and nitrides, the value at 300 K was a median 1.0 times the measured one, and 0.7 to 1.6 for eight in ten. Such cells' Young's moduli average about a fifth under the measured ones, so the speeds are probably a tenth low.", "longitudinal_and_transverse_speeds_km_per_s": [9.64, 5.58], "at_300_k_w_per_m_k": 1.5, "at_high_temperature_w_per_m_k": 2.3}, "thermodynamics": {"method": "Our harmonic sums over the same r²SCAN+rVV10 modes of our DFT code, at constant volume.", "known_error": "They weren't checked against measurements. They leave out anharmonicity, expansion, the glass transition and the configurational entropy.", "heat_capacity_j_per_g_k": {"100 K": 0.162, "150 K": 0.312, "200 K": 0.454, "250 K": 0.579, "300 K": 0.686, "400 K": 0.848, "500 K": 0.955, "600 K": 1.03}, "vibrational_entropy_at_300_k_j_per_k_and_mole_of_atoms": 10.1, "zero_point_energy_mev_per_atom": 111.0}, "vibrations": {"method": "Our sums over the same harmonic r²SCAN+rVV10 modes and Allen–Feldman diffusivities of our DFT code, with the cells pooled. A participation ratio is 1 where all atoms share a mode's energy equally.", "known_error": "They weren't checked against measurements. In four cells of various glasses, VASP's wavenumbers agreed within about 5 cm⁻¹ (root mean square). So small a cell describes the lowest band poorly, and overstates a localised mode's participation ratio.", "columns": ["per cent of the modes", "their mean diffusivity in mm²/s", "per cent of the conductivity at 300 K", "their mean participation ratio at Γ", "per cent of the infrared intensity at Γ, by the Born charges of every cell"], "by_wavenumber_per_cm": {"0 to 100": [0.8, 3.048, 7.0, 0.13, 0.0], "100 to 200": [6.9, 1.058, 19.2, 0.47, 0.4], "200 to 300": [11.5, 0.795, 22.2, 0.49, 1.1], "300 to 400": [13.4, 0.708, 20.7, 0.5, 2.8], "400 to 500": [12.1, 0.578, 13.3, 0.48, 5.7], "500 to 600": [8.2, 0.499, 6.5, 0.46, 6.0], "600 to 700": [8.6, 0.424, 4.8, 0.4, 5.6], "700 to 800": [8.8, 0.242, 2.2, 0.3, 14.2], "800 to 900": [9.1, 0.218, 1.6, 0.25, 27.6], "900 to 1000": [9.0, 0.239, 1.3, 0.24, 21.4], "1000 to 1100": [6.7, 0.279, 0.9, 0.21, 9.9], "1100 to 1200": [3.5, 0.209, 0.3, 0.1, 3.3], "1200 to 1300": [1.1, 0.106, 0.0, 0.05, 1.7], "1300 to 1400": [0.2, 0.017, 0.0, 0.03, 0.1], "1400 to 1500": [0.1, 0.024, 0.0, 0.02, 0.2]}}, "dielectric_response": {"method": "Perturbation theory in r²SCAN+rVV10 by our DFT code, on a shifted 2×2×2 mesh, with the ions' part from the harmonic modes at Γ. One soft mode can dominate that part in a cell, so these are medians over every cell.", "known_error": "These weren't themselves checked against measurements. In 356 oxide cells both constants were a median 2% above those of a method in VASP, whose static constant erred by about 25% against measured oxides. That one was 1.6 to 1.8 times too high for five of nine films with much La or Zr, and only 0.4 to 0.6 of the four highest measured constants, those of Nb₂O₅, SrTa₂O₆, LaLuO₃ and a bismuth borate.", "electronic_dielectric_constant": 3.8, "static_dielectric_constant": 7.77, "mean_born_charges_e": {"N": -2.38, "O": -2.02, "Si": 3.28}}, "run_times": ["r²SCAN+rVV10 relaxation, perturbation theory with a field and Allen–Feldman sums in our DFT code, 6 runs (99 to 101 atoms): 310 to 378 s each on 16 vCPUs (AMD EPYC)."]}